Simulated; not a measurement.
{"formula": "MnP4", "space_group": "C2/c", "property": "band gap", "method": {"name": "HSE06, without phonons or spin–orbit coupling, but for the values that name the coupling", "program": "dft", "known_error": "In our tests on eight compounds of Cr, Fe, Co or Ni without moments, HSE06's gap was always wider than the measured one, by 0.5 to 2.3 eV, about as much as it lay above plain r²SCAN's."}, "notes": ["The remaining notes are on the crystal's structure and ground state.", "The measured crystal that matches it was made under high pressure, and may be only metastable at normal pressure."], "structure": {"cell": {"a": 10.475, "b": 5.084, "c": 21.758, "beta": 94.84}, "sites": [["Mn", "8f", 0.0745, 0.1178, 0.4298], ["Mn", "8f", 0.184, 0.3018, 0.3185], ["P", "8f", 0.0266, 0.0195, 0.33], ["P", "8f", 0.0323, 0.3934, 0.8001], ["P", "8f", 0.076, 0.1714, 0.5367], ["P", "8f", 0.0791, 0.42, 0.0745], ["P", "8f", 0.1605, 0.4893, 0.6692], ["P", "8f", 0.1714, 0.1237, 0.2154], ["P", "8f", 0.2244, 0.1902, 0.9508], ["P", "8f", 0.2295, 0.4079, 0.4165]], "relaxed_in": "r²SCAN", "starting_structure": "a measured one from the Crystallography Open Database"}, "values": {"band_gap_eV": 1.65, "gap_type": "direct", "valence_top_at": "Γ", "conduction_bottom_at": "Γ", "least_direct_gap_eV": 1.65, "band_gap_with_spin_orbit_eV": 1.65}, "measured": ["Measured: band gap 0.28 eV (monoclinic 8-layer (8L), single crystal, thermal gap, twice the resistivity activation energy, resistivity vs temperature)."], "ground_state": {"method": "r²SCAN", "program": "dft", "energy_above_hull_meV_per_atom": 0, "band_gap_eV": 0.72, "magnetic_order": "none"}, "notes_on_the_results": {"notes": ["Spin–orbit coupling doesn't change the gap in r²SCAN on this structure, and so is taken not to change HSE06's."]}, "run_times": {"this_property": ["HSE06 single point with band energies (40 atoms, 36 k-points, bands at 5 k-points): 77 s on 32 vCPUs (AMD EPYC).", "r²SCAN+SOC single point with band energies (40 atoms, 36 k-points, with a search for the band edges over many further k-points): 59 s on 16 vCPUs (AMD EPYC).", "Together these used 57 vCPU-minutes.", "Of these, the runs added for a study of the band edges with spin–orbit coupling (methods run: r²SCAN+SOC) used 16 vCPU-minutes.", "A calculation may also rest on runs that weren't added for it."]}}